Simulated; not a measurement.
{"formula": "Ca2Pt4AgSn3", "space_group": "P-4m2", "property": "optical response and colour of a metal", "method": {"name": "r²SCAN", "program": "dft", "known_error": "In our tests on 21 metals, its reflectance near 633 nm missed the measured one by 4 percentage points in the median, but by 19 to 28 in copper, TiN and AuAl₂, and in an earlier test by 38 in VN."}, "notes": ["The spectrum is that of independent particles, without local fields or spin–orbit coupling. The free electrons' damping isn't calculated, but taken as 0.1 eV. The transitions between bands are smeared by 0.1 eV, and their lifetimes, which would smooth peaks and dips, are left out.", "A reflectance is a flat surface's at normal incidence, and the colour is that of its mirror reflection in daylight. They and ε are means over polarisations. The film is free-standing and has that mean ε, and the sunlight is AM1.5G. The sphere is far smaller than the wavelength, and a value for a range is a mean over photon energy.", "The lowest plasmon is taken as the first energy at which ε₁ rises through zero with an ε₂ under 2, or under 5 if that zero is sharp. The strongest peak of energy loss can lie far higher. Over 8 eV ε₁ often grazes zero, so the plasmon can be many eV wide, and another zero could have counted. Its energy hasn't been tested against measurement."], "values": {"unscreened_plasma_energy_of_free_electrons_eV": 4.32, "least_unscreened_plasma_energy_over_polarisations_eV": 3.7, "polarisation_of_plasmon_and_onset": "across c", "lowest_plasmon_eV": 12.06, "interband_onset_eV": null, "reflectance_percent": {"450 nm": 42, "550 nm": 57, "633 nm": 63, "650 nm": 64}, "permittivity_at_633_nm": {"ε1": -8.6, "ε2": 13}, "interband_ε2": {"0.5 eV": 72, "0.75 eV": 39, "1 eV": 23, "1.25 eV": 25, "1.5 eV": 21, "2 eV": 12, "3 eV": 8.2, "5 eV": 5.6}, "plasmonic_quality_−ε1/ε2_at_633_nm": 0.67, "colour_CIELAB": {"L*": 80, "a*": 3, "b*": 15, "C*": 15}, "sunlight_absorbed_by_an_opaque_piece_percent": 37, "daylight_through_a_10_nm_film_percent": 41, "width_of_hyperbolic_range_eV": 0.0, "absorption_of_a_small_sphere_in_water_um2_per_um3": {"400 to 700 nm": 27, "700 to 1350 nm": 5.9}, "mean_interband_ε2_from_800_to_2500_nm": 33}, "structure": {"cell": {"a": 4.287, "c": 11.703}, "sites": [["Ca", "2g", 0, 0.5, 0.2615], ["Pt", "1a", 0, 0, 0], ["Pt", "1b", 0.5, 0.5, 0], ["Pt", "2g", 0, 0.5, 0.6462], ["Ag", "1c", 0.5, 0.5, 0.5], ["Sn", "1d", 0, 0, 0.5], ["Sn", "2g", 0, 0.5, 0.8663]], "relaxed_in": "r²SCAN", "starting_structure": "a calculated one from the Alexandria database"}, "ground_state": {"method": "r²SCAN", "program": "dft", "energy_above_hull_meV_per_atom": 78, "magnetic_order": "none"}, "notes_on_the_results": {"notes": ["The free electrons' plasma energy is 4.32 eV (4.6 across c and 3.7 along c). The plasmon is given for light polarised across c, where the crystal conducts best. That polarisation's ε₁ first rises through zero at 4.29 eV, but with an ε₂ of 6.4 that is too damped to count as a plasmon. The lowest zero that is sharp, or has little loss, is the plasmon at 12.06 eV.", "For light polarised across c, the ε₂ of the transitions between bands is already over 1 at 0.3 eV, the lowest energy that is looked at, so no onset is given. A clear window, in which it stays under 1 just above the plasmon, is looked for only where the plasmon lies under 5 eV.", "At 633 nm, by axis, ε is −6.2 + 14i across c and −13 + 11i along c. Depending on the polarisation, it reflects 58% across c and 73% along c, a contrast of 15 points.", "The absorption of a small sphere of it in water has no strong, clear peak between 0.5 and 5 eV, but rises to 76 μm² per μm³ by 5 eV. The sphere's plasmon needs ε₁ near −3.5 and a small ε₂.", "From 5.25 eV to 6.82 eV, ε₁ is negative for one polarisation and positive for another, and that is the widest of several such stretches. But to count as hyperbolic it has to be larger in size than ε₂ in both, and no such range is 0.05 eV wide. Within that stretch it comes nearest at 5.88 eV, where ε is 0.77 + 4.9i across c and −1.2 + 4.2i along c."]}, "run_times": {"this_property": ["r²SCAN single point with independent-particle optics (10 atoms, 294 k-points, 147-point k-mesh for the optics, 173 bands, k·p interpolation between the k-points): 3.0 min on 4 vCPUs (Intel Xeon)."]}}